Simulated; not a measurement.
{"formula": "C5H9N5S", "space_group": "P2_1/c", "property": "orbital make-up of the electronic states", "method": {"name": "r²SCAN+rVV10, with Löwdin's projections of the states", "program": "our DFT code", "known_error": "In our tests on 61 crystals, our DFT code and VASP agreed within 0.05 eV on a centre and 1 point on a share nine times in ten, but another choice of orbitals often changes a share by 10 to 60% of itself, and typically moves a centre by 0.1 eV, or by 0.3 for an early metal's d and 0.7 for a metal's p."}, "notes": ["Our DFT code projects the states on free atoms' orbitals, made orthogonal by Löwdin's method, and our own script averages over energy, so counts and shares are approximate.", "A shell's centre is the mean energy of the middle 80% of its filled states, over all its element's atoms, and its marks are the means around their 10% and 90% points. Its count includes its share of the bonds, so a formally empty shell has one too.", "What a shell has below the lowest energy that is counted, as in the 2s bands of N, O and F, is left out, so its count can be short.", "Energies are from the valence-band top, and states are counted down to −12 eV. A shell may have gaps between its marks, so its centre is a mean and needn't be a level. Weight in a distant band can pull a mark far out, and the centre too.", "The shares of the highest filled and the lowest empty state are means over any states that are degenerate with them. Those within 0.3 eV can differ, since a flatter band nearby can outweigh that state.", "The rest of the states lies in shells that aren't named, such as most elements' outer s, or in no orbital, as between the atoms.", "The remaining notes are on the crystal's structure and ground state.", "In a crystal of molecules, the gap in r²SCAN+rVV10 was typically 35 to 45% narrower than by G₀W₀ in our tests."], "structure": {"cell": {"a": 7.727, "b": 8.793, "c": 12.399, "beta": 123.71}, "sites": [["C", "4e", 0.0233, 0.2347, 0.0248], ["C", "4e", 0.0281, 0.5596, 0.3628], ["C", "4e", 0.1911, 0.7458, 0.0611], ["C", "4e", 0.3177, 0.6634, 0.5381], ["C", "4e", 0.3409, 0.56, 0.8404], ["H", "4e", 0.1114, 0.129, 0.4301], ["H", "4e", 0.2298, 0.6595, 0.2257], ["H", "4e", 0.2601, 0.534, 0.1399], ["H", "4e", 0.304, 0.2332, 0.557], ["H", "4e", 0.3756, 0.5767, 0.7673], ["H", "4e", 0.4025, 0.0491, 0.3876], ["H", "4e", 0.4068, 0.6513, 0.9117], ["H", "4e", 0.3899, 0.0918, 0.8981], ["H", "4e", 0.4049, 0.2355, 0.8041], ["N", "4e", 0.1072, 0.1362, 0.1254], ["N", "4e", 0.1639, 0.182, 0.5156], ["N", "4e", 0.2348, 0.5663, 0.4364], ["N", "4e", 0.2859, 0.6448, 0.169], ["N", "4e", 0.4731, 0.1723, 0.8861], ["S", "4e", 0.065, 0.5703, 0.7667]], "relaxed_in": "r²SCAN+rVV10", "starting_structure": "a measured one from the Crystallography Open Database"}, "values": {"filled_shells": {"C 2p": {"electrons_per_atom": 2.4, "centre_eV": -5.81, "lower_mark_eV": -9.7, "upper_mark_eV": -1.9}, "H 1s": {"electrons_per_atom": 0.5, "centre_eV": -6.74, "lower_mark_eV": -9.9, "upper_mark_eV": -3.6}, "N 2p": {"electrons_per_atom": 3.9, "centre_eV": -4.77, "lower_mark_eV": -9.5, "upper_mark_eV": -0.8}, "S 3p": {"electrons_per_atom": 3.9, "centre_eV": -2.99, "lower_mark_eV": -6.5, "upper_mark_eV": -0.6}}, "shares_within_0.3_eV_of_the_valence_band_top_percent": {"C 2p": 42, "N 2p": 37, "S 3p": 15, "H 1s": 4, "the rest": 3}, "shares_within_0.3_eV_of_the_conduction_band_bottom_percent": {"C 2p": 58, "N 2p": 24, "H 1s": 5, "S 3p": 3, "the rest": 10}, "shares_of_the_highest_filled_state_percent": {"C 2p": 42, "N 2p": 38, "S 3p": 14, "H 1s": 4, "the rest": 3}, "shares_of_the_lowest_empty_state_percent": {"C 2p": 55, "N 2p": 26, "H 1s": 5, "S 3p": 3, "the rest": 11}}, "ground_state": {"method": "r²SCAN+rVV10", "program": "our DFT code", "energy_above_hull_meV_per_atom": 107, "magnetic_order": "none"}, "run_times": {"this_property": ["Our DFT code, r²SCAN+rVV10 single point with density of states (80 atoms, 36 k-points, 336-point k-mesh for the density of states): 2.0 min on 16 vCPUs (AMD EPYC)."]}}